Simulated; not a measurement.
{"step": "CH2CH(O)CCH* → CHCCH(CH)O* + H*", "face": "Ir(100)", "about": "Part of a network of reactions for the thermal atomic layer deposition of Ir on itself. The slab was cut from the crystal at rev-vdW-DF2's lattice (a = 3.859 Å), and is 7.7 Å thick, with its lowest 60% of atoms held. In rev-vdW-DF2 its surface energy is 22% above that of the lowest face that was tried, (111). In rev-vdW-DF2's tests of this slab with Cl, CO and an adatom, a finer k-mesh than the energies' moved an energy of adsorption by up to 0.009 eV (0.5%), a wider cell (where the site was the same) by 0.02 eV (0.9%), and more held layers by 0.06 eV (3.3%), where the percentages are of those energies' mean size. This face is as it was cut. A real clean Ir(100) takes on a denser, nearly hexagonal top layer, which many adsorbates undo, and which wasn't calculated.", "method": "Plane-wave PAW DFT in our DFT code. rev-vdW-DF2 made the structures and vibrations, from starts that learned potentials proposed, and r²SCAN+rVV10, optB88-vdW and RPBE are single points on those structures. optB88-vdW is close kin to rev-vdW-DF2, so their agreement shows little, and RPBE has no dispersion, so it binds large fragments too weakly. A star marks what is adsorbed. Each fragment is alone in its cell on a clean face, where a film that grows is crowded and rough. Energies are electronic, with no zero-point energy unless they say so. The slab is Ir80, with its lowest 48 atoms held, in a cell of 1.19 nm² by 25 Å, with a dipole correction. Its k-mesh is 2×2 shifted for structures and 3×3 shifted for energies, which are extrapolated from a Gaussian smearing of 0.2 eV. Each energy had a search for lower electronic states. rev-vdW-DF2's also tested for a magnet, and the other methods have spin only where it found one. Wavenumbers are with the slab held still, so by the reduced mass the stretch of a bond to one of its atoms is too low, by up to about half where that atom is much the lighter. Reactants and products are each at their lowest found, and apart, from runs that aren't among those timed here. Atoms count as bonded within 1.22 times the sum of their covalent radii plus 0.1 Å, and hollows of different stacking aren't told apart.", "search": "The learned potential PET-MAD began 18 scans and 40 guesses with the bonds half made, and refined the lowest, which it also tried at 24 other places. Another learned potential climbed from 32 copies of the lowest tops. DFT tried 2 of the lowest paths, and a lower one may exist. Moves between sites and conformers are taken to be faster than the step. One calculator jumped between all these structures, which is the likely cause of any warning on its trajectory's energy.", "known_errors": ["Against 15 barriers of small molecules on Ru, Rh, Ir and NiAl, derived from measurements (three are those of functionals that match molecular beams, one of them RPBE), the mean absolute error was 0.41 eV (46% of the mean size) in rev-vdW-DF2, 0.50 (55%) in r²SCAN+rVV10, 0.35 (39%) in optB88-vdW and 0.16 (18%) in RPBE. On average rev-vdW-DF2 put the 7 from the gas 0.56 eV (77%) too low, the 5 splittings on the surface 0.29 eV (31%) too low and the 3 recombinations 0.28 eV (22%) too high. In rev-vdW-DF2, 29 differences between them of over 0.2 eV (0.87 on average) were 58% off, and 86% had the right sign. So rev-vdW-DF2 missed our pass mark (0.2 eV and 25%, with differences under 50% off and 85% right in sign). RPBE met it. Trends between faces are barely tested. No measured case had a halogen, a precursor or a large ligand, or was on Mo or a silicide.", "A random 162 steps were searched again on PET-MAD alone, about three times as hard and from another seed. In rev-vdW-DF2 its top was over 0.1 eV lower (about 14% of a typical barrier) in 24, and that much higher in 11. Only 10 of the lower ones were converged saddles that lead to the products, and those were at most 0.5 eV lower.", "As a test of the program alone, VASP made r²SCAN+rVV10 single points on the same structures for 1099 steps of smaller fragments without spin. Its barriers differed from our DFT code's by a mean 0.004 eV (0.6% of their mean size), and by at most 0.03."], "outcome": "The top is a saddle that was converged on DFT's forces, with a negative curvature along its mode. DFT relaxations from its two sides gave the structures before and after it. Those could stop at 0.05 eV/Å, so either may be a shelf and no true minimum.", "top_above_the_reactants_eV": {"rev-vdW-DF2": 0.43, "r²SCAN+rVV10": 0.45, "optB88-vdW": 0.53, "RPBE": 0.5, "range": "0.10 eV, 21% of their mean size (0.10 eV without RPBE)"}, "reaction_energy_eV": {"rev-vdW-DF2": -0.21, "r²SCAN+rVV10": -0.25, "optB88-vdW": -0.11, "RPBE": -0.12, "range": "0.14 eV, 81% of their mean size (0.14 eV without RPBE)", "signs": "agree"}, "rates": {"about": "By transition-state theory, at kT/h over the highest in free energy of the top and the two sides, with no tunnelling, diffusion or count of equivalent paths. Where two fragments meet, a constant is per site, and is to be multiplied by both coverages. The adsorbate's atoms vibrate harmonically on a rigid slab, with imaginary modes and those under 50 cm⁻¹ raised to that, which understates the entropy of what is loosely bound.", "°C": [200, 300, 400], "forward": {"rev-vdW-DF2_zero_point_change_to_the_top_eV": -0.16, "rev-vdW-DF2_prefactor_over_the_top_at_300_°C_per_s": "9.1e+12", "log10_rate_constant_per_s": {"rev-vdW-DF2": [10.0, 10.6, 11.0], "r²SCAN+rVV10": [9.8, 10.4, 10.9], "optB88-vdW": [8.9, 9.7, 10.2], "RPBE": [9.2, 9.9, 10.4], "range": [1.1, 0.9, 0.8], "range_without_RPBE": [1.1, 0.9, 0.8]}}, "backward": {"rev-vdW-DF2_zero_point_change_to_the_top_eV": 0.0, "rev-vdW-DF2_prefactor_over_the_top_at_300_°C_per_s": "9.5e+12", "log10_rate_constant_per_s": {"rev-vdW-DF2": [6.0, 7.3, 8.2], "r²SCAN+rVV10": [5.5, 6.8, 7.8], "optB88-vdW": [6.0, 7.3, 8.2], "RPBE": [6.2, 7.5, 8.3], "range": [0.7, 0.7, 0.5], "range_without_RPBE": [0.5, 0.5, 0.4]}}}, "in_rev-vdW-DF2": {"apart": {"CH2CH(O)CCH*": "C to 2 Ir (×2); C to 1 Ir; O to 2 Ir", "CHCCH(CH)O*": "C to 2 Ir (×3); O to 2 Ir", "H*": "H to 2 Ir"}, "along_the_path": {"before": {"eV_against_the_top_on_the_structures_mesh": -0.16, "parting_C6–H8_Å": 1.17, "bonded": "C to 2 Ir (×3); H to 1 Ir; O to 2 Ir"}, "top": {"eV_against_the_top_on_the_structures_mesh": 0.0, "parting_C6–H8_Å": 1.52, "bonded": "C to 2 Ir (×3); H to 1 Ir; O to 2 Ir"}, "after": {"eV_against_the_top_on_the_structures_mesh": -0.64, "parting_C6–H8_Å": 2.82, "bonded": "C to 2 Ir (×3); H to 2 Ir; O to 2 Ir"}}, "at_the_top": {"bonds_to_the_slab_Å": {"C1–Ir(s)": [2.13, 2.14], "C3–Ir(s)": [2.05, 2.08], "C6–Ir(s)": [2.1, 2.16], "H8–Ir(s)": [1.66], "O9–Ir(s)": [2.11, 2.15]}, "own_bonds_Å": {"C1–H2": 1.1, "C1–C3": 1.44, "C3–C4": 1.54, "C4–H5": 1.1, "C4–C6": 1.53, "C6–H7": 1.1, "C4–O9": 1.46}, "bader_charge_e": -0.9, "bader_charges_e": {"C1": -0.21, "H2": 0.07, "C3": -0.24, "C4": 0.47, "H5": 0.05, "C6": -0.23, "H7": 0.07, "H8": 0.02, "O9": -0.89}, "work_function_eV": {"clean": 5.81, "with_it": 5.07}, "d_band_centre_of_the_bonded_atoms_when_clean_eV": -2.02, "largest_move_of_a_slab_atom_Å": 0.17, "wavenumbers_cm-1": "789i 239 256 331 350 369 413 463 512 535 564 588 640 751 811 886 937 980 1063 1147 1155 1222 1235 1922 2930 2999 3002", "structure_Å": "C1 0.00 0.00 1.57; H2 0.50 -0.01 2.55; C3 -1.44 0.03 1.45; C4 -2.76 0.09 2.23; H5 -2.76 0.21 3.33; C6 -3.35 -1.23 1.71; H7 -3.27 -2.05 2.43; H8 -4.86 -1.15 1.80; O9 -3.38 1.28 1.64; Ir(s) 0.68 -1.34 0.07; Ir(s) 0.71 1.35 0.08; Ir(s) -2.02 -1.44 0.09; Ir(s) -1.97 1.47 0.08; Ir(s) -4.85 -1.38 0.15; Ir(s) -4.85 1.39 0.08"}}, "run_times": ["a search for a fragment's poses with the learned potential PET-MAD (89 atoms): 598 s on 16 vCPUs (AMD EPYC).", "a search for a step's saddles with the learned potential PET-MAD (89 atoms): 1,168 s on 16 vCPUs (Intel Xeon).", "rev-vdW-DF2 search for a saddle and its ends in our DFT code, with the learned potential PET-MAD choosing the steps (89 atoms): 1,215 s on 16 vCPUs (Intel Xeon).", "rev-vdW-DF2 relaxation of a slab in our DFT code (80 atoms): 58 s on 16 vCPUs (Intel Xeon).", "rev-vdW-DF2 single point on a slab in our DFT code, with a search for lower electronic states, 3 runs (80 to 89 atoms): 29 to 641 s each on 16 vCPUs (AMD EPYC, Intel Xeon).", "r²SCAN+rVV10 single point on a slab in our DFT code, with a search for lower electronic states, 2 runs (80 to 89 atoms): 193 to 304 s each on 16 vCPUs (AMD EPYC, Intel Xeon).", "optB88-vdW single point on a slab in our DFT code, with a search for lower electronic states, 2 runs (80 to 89 atoms): 49 to 195 s each on 16 vCPUs (AMD EPYC, Intel Xeon).", "RPBE single point on a slab in our DFT code, with a search for lower electronic states, 2 runs (80 to 89 atoms): 56 to 118 s each on 16 vCPUs (AMD EPYC, Intel Xeon).", "searches for saddles and their ends with a learned potential, and not DFT (89 atoms): 13 s on one shared H100.", "rev-vdW-DF2 force constants of an adsorbate by finite differences in our DFT code, 2 runs (89 atoms): 504 to 841 s each on 16 vCPUs (AMD EPYC, Intel Xeon)."]}